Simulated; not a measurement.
{"formula": "ZrMnGe", "space_group": "Pnma", "property": "surface energy and work function", "of": {"face": "(0 0 1)", "terminations": ["Mn, with Mn at 0.95 Å beneath it as cut", "Ge, with Zr at 0.37 Å beneath it as cut"]}, "method": {"name": "r²SCAN on a slab", "program": "dft", "known_error": "In our r²SCAN tests on four faces of Fe and Ni, work functions were 0.25 to 1.0 eV too low, and Fe's mean surface energy matched measurement; other magnets' are untested."}, "notes": ["Those differ slightly, which adds to the error of any difference between the runs, and can by itself fail a check.", "The slab was started in the crystal's magnetic order, and no other was tried at the face.", "The surface stress is rough: in our test on one face of a metal, it went from 0.8 to 1.9 N/m with the mesh and the thickness.", "The moments are sizes, for each element's outermost atoms, however deep those lie. Each is within a sphere whose radius is about 0.4 of its atom's shortest bond, so a change in that bond at the face changes the value by that alone.", "The cut breaks 23.1 Zr–Mn (3.07 to 3.14 Å), 15.4 Mn–Ge (2.53 to 2.58 Å), 7.7 Zr–Ge (2.89 Å) and 7.7 Zr–Zr (3.41 Å) bonds per nm², for the two new faces together.", "The slab's two sides differ, so its energy and stress are their means, and any pair of numbers is in the order of the terminations.", "The slab is bare and stoichiometric. A learned potential (PET-OMat) chose its cut and starting positions, from which r²SCAN relaxed it, with its middle held. A reconstruction may have been missed, and no other thickness was tried.", "The remaining notes are on the crystal's structure and ground state.", "A real form can lie above another if it is made at high pressure or temperature. DFT can also misrank two forms, as r²SCAN puts rutile above anatase, and hcp Co above bcc.", "r²SCAN can give a metal moments that are too large, or that the real one lacks, and can choose the wrong order.", "r²SCAN's large moments on Mn made several metals' volumes over 5% too large in our tests."], "caution": "The crystal's structure or ground state is in some doubt; see the notes after the results.", "values": {"mean_surface_energy_J_per_m2": 2.02, "work_function_eV": [3.91, 3.79], "mean_tensile_surface_stress_averaged_over_directions_N_per_m": 1.1, "outer_atoms_move_out_from_slab_middle_A": [{"Mn": -0.11}, {"Ge": -0.1}], "moment_within_spheres_of_topmost_atoms_μB": [{"Mn": 4.04}, {"Mn": 3.33}], "their_moment_within_spheres_in_the_crystal_μB": [{"Mn": 3.46}, {"Mn": 3.46}]}, "structure": {"cell": {"a": 6.646, "b": 3.912, "c": 7.876}, "sites": [["Zr", "4c", 0.0257, 0.25, 0.1756], ["Mn", "4c", 0.1447, 0.25, 0.5606], ["Ge", "4c", 0.268, 0.25, 0.8712]], "relaxed_in": "r²SCAN", "starting_structure": "a calculated one from the Materials Project", "slab": {"atoms": 24, "thickness_A": 15.8, "surface_cell": {"a": 3.91, "b": 6.65, "gamma": 90.0}}}, "ground_state": {"method": "r²SCAN", "program": "dft", "energy_above_hull_meV_per_atom": 6, "magnetic_order": "antiferromagnetic"}, "notes_on_the_results": {"notes": ["Another cut of this face gives 1.98 J/m², as the mean of its two sides.", "The remaining notes are on the crystal's structure and ground state.", "The crystal lies 6 meV per atom above another structure of this formula, one built by analogy with a form of HfMnGe, in space group P-62m.", "Against the structure on which the magnetic orders were first compared, the lowest one's relaxation strains the crystal by up to 1.9% and shifts atoms by up to 0.09 Å."]}, "run_times": {"this_property": ["The learned potential PET-OMat, first guess at the structure, which DFT may not use (12 atoms): 10 s on 4 vCPUs (Intel Xeon).", "The learned potential PET-OMat, screening and relaxations of candidate slabs, 4 runs (at most 96 atoms): from 40 s (1 face) to 3.4 min (13 faces) on 16 vCPUs, summing to 5.5 min.", "r²SCAN relaxation in a fixed cell, 4 runs (spin-polarised, cell with vacuum): from 74 s (24 atoms, 50 k-points, 5 steps) to 6.9 min (48 atoms, 30 k-points, 6 steps) on 16 vCPUs, summing to 12 min.", "r²SCAN single point, 6 runs (spin-polarised): from 61 s (24 atoms, 630 k-points) to 10 min (36 atoms, 84 k-points, cell with vacuum) on 16 vCPUs, summing to 27 min.", "r²SCAN single point (12 atoms, 1,092 k-points, spin-polarised): 3.2 min on 4 vCPUs (AMD EPYC 9R45).", "r²SCAN single point (12 atoms, 1,134 k-points, spin-polarised): 20 min on 4 vCPUs (Intel Xeon 6975P-C).", "Together these used 13 vCPU-hours.", "These runs were for 4 cuts of its faces together."]}}